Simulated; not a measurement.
{"formula": "NaCu(SO4)2", "space_group": "C2/m", "property": "electric field gradients and quadrupole couplings", "method": {"name": "r²SCAN", "program": "dft", "known_error": "In our tests on 74 crystals, none a known magnet or with a U, 83 quadrupole couplings lay typically 10% from the measured ones, but small ones can be far off, and in four salts with nearly degenerate d orbitals Fe's Mössbauer splittings were mostly 1.6 to 3 times too large."}, "notes": ["The gradients are for atoms at rest. Vzz is the tensor's principal value of largest size. A coupling is the size of eQVzz/h, for the isotope's tabulated quadrupole moment Q (Stone, IAEA, INDC(NDS)-0833, 2021). A site's number counts its element's sites in the structure's order.", "The gradients are those of the magnetic state, whose order, uneven filling of the orbitals or slight distortion can give a site a gradient or an asymmetry that the structure's symmetry forbids. Where it makes a site's atoms differ, the largest is given. An NQR line leaves out the hyperfine field of that order, which would split it.", "The remaining notes are on the crystal's structure and ground state.", "r²SCAN can choose the wrong magnetic order, or give one to a crystal that really has none."], "caution": "The crystal's structure or ground state is in some doubt; see the notes after the results.", "values": {"sites": {"Na": {"Vzz_1e21_V_per_m2": -0.98, "asymmetry": 0.59, "isotope": "23Na", "quadrupole_coupling_size_MHz": 2.46, "highest_NQR_line_MHz": 1.3}, "Cu": {"Vzz_1e21_V_per_m2": -1.27, "asymmetry": 0.34, "Vzz_axis": "at 68° to its shortest bond (to O)", "isotope": "63Cu", "quadrupole_coupling_size_MHz": 6.76, "highest_NQR_line_MHz": 3.44}, "S": {"Vzz_1e21_V_per_m2": -2.5, "asymmetry": 0.07, "isotope": "33S", "quadrupole_coupling_size_MHz": 4.2, "highest_NQR_line_MHz": 2.1}, "O1": {"Vzz_1e21_V_per_m2": 14.2, "asymmetry": 0.52, "isotope": "17O", "quadrupole_coupling_size_MHz": 8.79, "highest_NQR_line_MHz": 2.52}, "O2": {"Vzz_1e21_V_per_m2": 12.0, "asymmetry": 0.18, "isotope": "17O", "quadrupole_coupling_size_MHz": 7.46, "highest_NQR_line_MHz": 2.22}, "O3": {"Vzz_1e21_V_per_m2": 14.1, "asymmetry": 0.6, "isotope": "17O", "quadrupole_coupling_size_MHz": 8.73, "highest_NQR_line_MHz": 2.47}}}, "structure": {"cell": {"a": 7.851, "b": 5.158, "c": 7.026, "beta": 92.77}, "sites": [["Na", "2a", 0, 0, 0], ["Cu", "2c", 0, 0, 0.5], ["S", "4i", 0.3647, 0, 0.7164], ["O", "4i", 0.246, 0, 0.5469], ["O", "4i", 0.2857, 0, 0.8977], ["O", "8j", 0.0238, 0.2644, 0.294]], "relaxed_in": "r²SCAN", "starting_structure": "a calculated one, made by putting other elements into a structure from the Materials Project or the Crystallography Open Database and relaxing it with the learned potential PET-OMat"}, "ground_state": {"method": "r²SCAN", "program": "dft", "energy_above_hull_meV_per_atom": 27, "magnetic_order": "antiferromagnetic"}, "notes_on_the_results": {"notes": ["By Löwdin's projections, Cu's d orbitals hold 8.97 electrons, and dxy + dx²−y² − (dxz + dyz)/2 − dz² is −0.04, with z along the axis of Vzz. These counts move charge from anions to cations, so they compare only between sites with like neighbours, and to about 0.03 electron. A positive imbalance makes Vzz more positive, but uneven p orbitals, which aren't counted, often outweigh it.", "The remaining notes are on the crystal's structure and ground state.", "Without a U, the gap in r²SCAN of a compound with moments on an open d shell can be several times too narrow."]}, "run_times": {"this_property": ["r²SCAN single point with electric field gradients (24 atoms, 160 k-points, spin-polarised): 25 s on 16 vCPUs (Intel Xeon).", "r²SCAN single point (24 atoms, 160 k-points, spin-polarised): 1.7 min on 16 vCPUs (Intel Xeon).", "Together these used 33 vCPU-minutes."]}}